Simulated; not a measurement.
{"formula": "Hf4SiC2Sb", "space_group": "P-6m2", "property": "Mössbauer parameters", "of": {"nucleus": "121Sb"}, "method": {"name": "r²SCAN", "program": "dft", "known_error": "In our tests its isomer shifts missed 16 measured ones by 0.5 mm/s on average, and its quadrupole couplings missed 83 measured ones of various elements, three of them Sb's, by 10% in the median."}, "notes": ["The parameters are for atoms at rest. Velocities are for the γ ray of 37.13 keV. The coupling is eQVzz, for the ground level's tabulated quadrupole moment Q of −543 mb (Stone, IAEA, INDC(NDS)-0833, 2021).", "The isomer shift is against InSb, from the density at the nucleus by a straight line that is fitted to the measured shifts of 16 sites. In our tests that line put InSb itself at +0.47 mm/s, and not at zero. How well it ranks similar crystals hasn't been tested.", "Spin–orbit coupling is left out, which can move the gradients at and beside Hf and Sb. In our tests it moved some heavy elements' by next to nothing, and Bi's in Bi₂Se₃ by over half."], "values": {"sites": {"Sb": {"isomer_shift_mm_per_s": 0.49, "quadrupole_coupling_mm_per_s": 8.22, "Vzz_1e21_V_per_m2": -18.7, "asymmetry": 0, "Vzz_axis": "along c"}}}, "structure": {"cell": {"a": 3.337, "c": 13.559}, "sites": [["Hf", "2g", 0, 0, 0.3326], ["Hf", "2h", "1/3", "2/3", 0.1497], ["Si", "1a", 0, 0, 0], ["C", "2i", "2/3", "1/3", 0.2423], ["Sb", "1d", "1/3", "2/3", 0.5]], "relaxed_in": "r²SCAN", "starting_structure": "a calculated one from the Open Quantum Materials Database"}, "ground_state": {"method": "r²SCAN", "program": "dft", "energy_above_hull_meV_per_atom": 92, "magnetic_order": "none"}, "notes_on_the_results": {"notes": ["By Löwdin's projections, Sb's valence shell holds 1.54 s and 3.52 p electrons, of which the p orbital along the axis of Vzz holds 1.31 electrons, and the two across it 1.10 each on average. These counts move charge from anions to cations, so they compare only between sites with like neighbours, and to about 0.03 electron. In our tests such counts followed large changes of a gradient, but not always those of about 10%. In a few test crystals an s electron was worth about −19 mm/s of shift, and a p electron +1."]}, "run_times": {"this_property": ["r²SCAN single point with electric field gradients (8 atoms, 3,456 k-points): 31 s on 16 vCPUs (Intel Xeon).", "r²SCAN single point with electric field gradients (8 atoms, 1,805 k-points): 83 s on 4 vCPUs (Intel Xeon).", "r²SCAN single point (8 atoms, 900 k-points): 46 s on 4 vCPUs (Intel Xeon).", "Together these used 17 vCPU-minutes."]}}